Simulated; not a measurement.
{"formula": "PbZrO3", "space_group": "Cm", "property": "Seebeck coefficient against doping and temperature", "of": {"carriers": "electrons"}, "method": {"name": "Boltzmann equation at a constant relaxation time, on HSE06's bands with spin–orbit coupling, as our own script fitted them to its levels and r²SCAN's", "program": "The DFT code and BoltzTraP2 26.3.1", "known_error": "In our only tests with gaps over 1 eV in r²SCAN, on three oxides and TiCoSb, whose gaps reach 2.2 eV, it fell short of all 14 measured coefficients, typically by a third."}, "notes": ["BoltzTraP2 interpolated the bands from 314 k-points that symmetry leaves distinct, and misses further points near the edges by about 2 meV.", "Each mass is that of one parabolic band with as many electrons and the same conductivity or Seebeck coefficient.", "The values without an axis are for grains of all orientations side by side. In so low a symmetry the axes are the conductivity's principal ones, which are found anew at each doping and temperature.", "While one sign of carrier conducts, the coefficient depends on how the relaxation time changes with energy, and not on its length. The second set of values has scattering in proportion to the density of states, which in doped crystals missed measurements by more, nearly always falling short, and sometimes had the wrong sign.", "Doping only moves the Fermi level in the static crystal's bands, which is crude at 10²¹ per cm³. Phonon drag and polarons are left out, and whether the crystal can be so doped or so heated isn't calculated.", "The remaining notes are on the crystal's structure and ground state.", "The gap in r²SCAN is typically 20 to 30% too narrow, by our tests.", "With spin–orbit coupling a gap in r²SCAN is usually too narrow, so it needn't be nearer the real one than the gap without."], "caution": "Some of these results are doubtful; see the notes after them.", "structure": {"cell": {"a": 8.392, "b": 8.266, "c": 4.203, "beta": 90.61}, "sites": [["Pb", "2a", 0, 0, 0], ["Pb", "2a", 0.4842, 0, 0.9489], ["Zr", "4b", 0.2134, 0.2504, 0.521], ["O", "2a", 0.1611, 0, 0.5524], ["O", "2a", 0.713, 0, 0.5792], ["O", "4b", 0.1873, 0.233, 0.0392], ["O", "4b", 0.4516, 0.2192, 0.5635]], "relaxed_in": "r²SCAN", "starting_structure": "a calculated one from the Alexandria database"}, "values": {"net_doping_per_cm3": [1e+18, 1e+19, 1e+20, 1e+21], "seebeck_coefficient_microvolt_per_K": {"300 K": [-382, -192, -58, null], "600 K": [-470, -275, -108, null], "900 K": [-526, -330, -152, null]}, "seebeck_coefficient_with_scattering_by_density_of_states_microvolt_per_K": {"300 K": [-342, -153, -33, null], "600 K": [-422, -228, -67, null], "900 K": [-470, -274, -96, null]}, "seebeck_coefficient_by_axis_microvolt_per_K": {"best conducting": {"300 K": [-379, -189, -57, null], "600 K": [-468, -274, -108, null], "900 K": [-524, -328, -150, null]}, "second": {"300 K": [-386, -194, -59, null], "600 K": [-473, -278, -110, null], "900 K": [-530, -334, -158, null]}, "third": {"300 K": [-385, -193, -57, null], "600 K": [-471, -276, -107, null], "900 K": [-526, -330, -152, null]}}, "conductivity_over_relaxation_time_1e18_per_ohm_m_s": {"300 K": [0.067, 0.67, 6.3, null], "600 K": [0.065, 0.65, 6.2, null], "900 K": [0.062, 0.62, 5.9, null]}, "conductivity_over_relaxation_time_by_axis_1e18_per_ohm_m_s": {"best conducting": {"300 K": [0.1, 1.0, 9.2, null], "600 K": [0.097, 0.96, 9.0, null], "900 K": [0.092, 0.91, 8.6, null]}, "second": {"300 K": [0.05, 0.51, 5.0, null], "600 K": [0.05, 0.5, 4.9, null], "900 K": [0.049, 0.49, 4.7, null]}, "third": {"300 K": [0.049, 0.5, 4.8, null], "600 K": [0.049, 0.49, 4.6, null], "900 K": [0.047, 0.47, 4.4, null]}}, "fermi_level_above_the_conduction_band_bottom_eV": {"300 K": [-0.05, 0.02, 0.17, null], "600 K": [-0.16, -0.03, 0.16, null], "900 K": [-0.29, -0.1, 0.14, null]}, "conductivity_mass_in_electron_masses": {"300 K": [0.42, 0.42, 0.45, null], "600 K": [0.43, 0.43, 0.46, null], "900 K": [0.45, 0.45, 0.48, null]}, "seebeck_mass_in_electron_masses": {"300 K": [0.42, 0.41, 0.42, null], "600 K": [0.42, 0.42, 0.43, null], "900 K": [0.43, 0.43, 0.45, null]}, "highest_power_factor_over_relaxation_time_1e10_W_per_m_K2_s": {"300 K": 2.7, "600 K": 8.3, "900 K": 19}, "doping_at_that_power_factor_per_cm3": {"300 K": 2e+19, "600 K": 6e+20, "900 K": 7e+20}, "seebeck_coefficient_at_that_power_factor_microvolt_per_K": {"300 K": -134, "600 K": -53, "900 K": -78}, "with_a_coefficient_of_at_least_100_microvolt_per_K": {"highest_power_factor_over_relaxation_time_1e10_W_per_m_K2_s": {"600 K": 7.4, "900 K": 15}, "doping_at_that_power_factor_per_cm3": {"600 K": 7e+19, "900 K": 3e+20}, "seebeck_coefficient_at_that_power_factor_microvolt_per_K": {"600 K": -134, "900 K": -100}}, "gap_of_these_bands_eV": 3.41}, "ground_state": {"method": "r²SCAN", "program": "dft", "energy_above_hull_meV_per_atom": 38, "magnetic_order": "none"}, "notes_on_the_results": {"notes": ["The bands are r²SCAN's, corrected by a fit to HSE06's own levels at 48 k-points. Near the edges the fit misses a point that is left out of it by about 4 meV, on average.", "The bands have a gap of 3.41 eV, against a gap of 2.83 eV in r²SCAN with spin–orbit coupling.", "Within 0.3 eV of their bottom, the conduction bands have minima at the zone-boundary point k = (1, 0, 0) (one valley). Here k is in the reciprocal axes of the conventional cell. Valleys with a barrier of under 15 meV between them count as one.", "A null Seebeck coefficient at one doping is where the Fermi level would lie over 0.5 eV beyond the gap, which wasn't calculated.", "The highest power factor is sought among the dopings of 10¹⁷ to 10²¹ per cm³ that give the coefficient the carriers' own sign, and leave the Fermi level within 0.5 eV of the gap. At 600 and 900 K it is still rising at one of those limits. At 600 and 900 K its coefficient is under 100 μV/K in size, so the carriers' own conduction of heat would leave a poor thermoelectric."]}, "run_times": {"this_property": ["r²SCAN+SOC single point with band energies, 6 runs (10 atoms, 64 k-points): from 9 s (bands at 14 k-points) to 33 s (bands at 157 k-points) on 16 vCPUs (AMD EPYC), summing to 97 s.", "Gaussian-process model of a hybrid's correction to the bands, 3 runs: 1 to 2 s each on 4 vCPUs (AMD EPYC), summing to 5 s.", "HSE06+SOC single point with band energies, 2 runs (10 atoms, 36 k-points, light settings): 71 s (bands at 15 k-points) and 1.8 min (bands at 19 k-points) on 16 vCPUs (AMD EPYC).", "BoltzTraP2, band interpolation and Boltzmann transport (10 atoms, 12 bands, 314 irreducible k-points): 6 s on 4 vCPUs (AMD EPYC).", "BoltzTraP2, band interpolation and search for valleys (10 atoms, 12 bands, 314 irreducible k-points): 4 s on 4 vCPUs (AMD EPYC).", "Together these used 74 vCPU-minutes."]}}